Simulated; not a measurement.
{"formula": "Ba4IrI2Br", "space_group": "P2/m", "property": "electric field gradients and quadrupole couplings", "method": {"name": "r²SCAN+rVV10", "program": "dft", "known_error": "These runs use's own PAW data, which differ from the ground state's."}, "notes": ["The gradients are for atoms at rest. Vzz is the tensor's principal value of largest size. A coupling is the size of eQVzz/h, for the isotope's tabulated quadrupole moment Q (Stone, IAEA, INDC(NDS)-0833, 2021). A site's number counts its element's sites in the structure's order.", "Spin–orbit coupling is left out, which can move the gradients at and beside Ir and I. In our tests it moved some heavy elements' by next to nothing, and Bi's in Bi₂Se₃ by over half."], "caution": "Some of these results are doubtful; see the notes after them.", "structure": {"cell": {"a": 8.31, "b": 4.542, "c": 8.669, "beta": 105.24}, "sites": [["Ba", "2m", 0.2224, 0, 0.7919], ["Ba", "2n", 0.2143, 0.5, 0.2032], ["Ir", "1a", 0, 0, 0], ["I", "1f", 0, 0.5, 0.5], ["I", "1g", 0.5, 0, 0.5], ["Br", "1e", 0.5, 0.5, 0]], "relaxed_in": "r²SCAN+rVV10", "starting_structure": "a calculated one from the Alexandria database"}, "values": {"sites": {"Ba1": {"Vzz_1e21_V_per_m2": 1.9, "asymmetry": 0.68, "isotope": "137Ba", "quadrupole_coupling_size_MHz": 10.9, "highest_NQR_line_MHz": 5.83}, "Ba2": {"Vzz_1e21_V_per_m2": -5.46, "asymmetry": 0.93, "isotope": "137Ba", "quadrupole_coupling_size_MHz": 31.2, "highest_NQR_line_MHz": 17.7}, "Ir": {"Vzz_1e21_V_per_m2": 31.0, "asymmetry": 0.4, "Vzz_axis": "towards a neighbouring Ba", "isotope": "191Ir", "quadrupole_coupling_size_MHz": 612, "highest_NQR_line_MHz": 314}, "I1": {"Vzz_1e21_V_per_m2": -6.17, "asymmetry": 1.0, "isotope": "127I", "quadrupole_coupling_size_MHz": 103, "highest_NQR_line_MHz": 27.2}, "I2": {"Vzz_1e21_V_per_m2": 6.38, "asymmetry": 0.61, "isotope": "127I", "quadrupole_coupling_size_MHz": 106, "highest_NQR_line_MHz": 30.0}, "Br": {"Vzz_1e21_V_per_m2": -4.02, "asymmetry": 0.07, "isotope": "79Br", "quadrupole_coupling_size_MHz": 30.0, "highest_NQR_line_MHz": 15.0}}}, "ground_state": {"method": "r²SCAN+rVV10", "program": "dft", "energy_above_hull_meV_per_atom": 18, "magnetic_order": "none"}, "notes_on_the_results": {"notes": ["By Löwdin's projections in the DFT code, Ir's d orbitals hold 8.28 electrons, and dxy + dx²−y² − (dxz + dyz)/2 − dz² is +0.12, with z along the axis of Vzz. These counts move charge from anions to cations, so they compare only between sites with like neighbours, and to about 0.03 electron. A positive imbalance makes Vzz more positive, but uneven p orbitals, which aren't counted, often outweigh it.", "The gradient at Ir is less sure than the known error says.", "At Ba1, Ba2, I1, I2 and Br, a coarser mesh of k-points may change the gradient by up to a quarter, or by 0.04 × 10²¹ V/m² where it is small.", "Where the asymmetry is near 1, Vzz's sign and axis say little."]}, "run_times": {"this_property": ["r²SCAN+rVV10 single point with electric field gradients (8 atoms, 1,248 k-points): 50 s on 16 vCPUs (Intel Xeon).", "r²SCAN+rVV10 single point with electric field gradients on a coarser k-mesh as a check (8 atoms, 560 k-points): 2.0 min on 4 vCPUs (Intel Xeon).", "r²SCAN+rVV10 single point (8 atoms, 294 k-points): 39 s on 16 vCPUs (Intel Xeon).", "Together these used 32 vCPU-minutes."]}}